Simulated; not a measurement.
{"formula": "BaZn2Bi2", "space_group": "Pnma", "property": "band gap", "method": {"name": "HSE06, without phonons or spin–orbit coupling, but for the values that name the coupling", "program": "dft", "known_error": "In our tests HSE06 closed several narrow gaps, of up to 0.3 eV, and an optical one of 0.75 eV. A zero can also be false where the real crystal has a lower symmetry."}, "caution": "The crystal's structure or ground state is in some doubt; see the notes after the results.", "values": {"band_gap_eV": 0.0, "band_gap_with_spin_orbit_eV": 0.0}, "structure": {"cell": {"a": 10.625, "b": 4.617, "c": 11.865}, "sites": [["Ba", "4c", 0.258, 0.25, 0.183], ["Zn", "4c", 0.0638, 0.25, 0.8806], ["Zn", "4c", 0.0869, 0.25, 0.4615], ["Bi", "4c", 0.3459, 0.25, 0.4728], ["Bi", "4c", 0.4588, 0.25, 0.8308]], "relaxed_in": "r²SCAN+rVV10", "starting_structure": "a guess, made by putting other elements into another crystal's structure, and relaxing or resizing it with learned potentials"}, "ground_state": {"method": "r²SCAN+rVV10", "program": "dft", "energy_above_hull_meV_per_atom": 17, "band_gap_eV": 0.0, "band_gap_with_spin_orbit_eV": 0.0, "magnetic_order": "none"}, "notes_on_the_results": {"notes": ["The bands touch, cross or nearly do, so any gap is under 0.05 eV.", "The band edges aren't followed once the gap has closed, so how far the bands overlap or have crossed is unknown.", "When HSE06 is made self-consistent with spin–orbit coupling, any gap is still under 0.05 eV.", "The remaining notes are on the crystal's structure and ground state.", "Learned potentials relaxed some other structures of this formula and put them higher, and DFT didn't calculate them, so one may still be lower.", "The ground state's bands, in r²SCAN+rVV10, touch or overlap only slightly, and that functional can close a real gap.", "Spin–orbit coupling takes the ground state's density of states at the Fermi level from 0.02 to 0.05 per eV per atom."]}, "run_times": {"this_property": ["HSE06 single point with band energies (20 atoms, 32 k-points, bands at 2 k-points): 53 s on 32 vCPUs (Intel Xeon).", "HSE06+SOC single point with band energies (20 atoms, 32 k-points, bands at 1 k-point): 14 min on 8 vCPUs (AMD EPYC).", "Together these used 2.4 vCPU-hours."]}}